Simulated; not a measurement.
{"formula": "RaEu2PdO5", "space_group": "P4/mbm", "property": "band gap", "method": {"name": "HSE06, without phonons or spin–orbit coupling", "program": "dft", "known_error": "We have no test on trivalent europium, whose empty 4f level may set the gap, and in our tests on three chalcogenides of divalent europium, whose gaps start from 4f levels, HSE06 was 1 to 1.5 eV narrower than the measured gap."}, "notes": ["The least direct gap is taken within one spin.", "Spin–orbit coupling, which is left out, splits a partly filled f shell, and may change this gap markedly.", "The remaining notes are on the crystal's structure and ground state.", "Nearly all the compounds of Ra from which the hull is built are copies of like elements' compounds, so a missing competing phase is likelier than usual.", "r²SCAN puts Eu's filled 4f levels too high, which narrows the gap of a compound of divalent Eu or closes it, and its volume can be 5% too small. It also binds trivalent Eu too weakly, by about 0.6 eV for each Eu atom beyond its usual error, in our test against measurement.", "r²SCAN can choose the wrong magnetic order, or give one to a crystal that really has none."], "caution": "The crystal's structure or ground state is in some doubt; see the notes after the results.", "structure": {"cell": {"a": 6.711, "c": 5.933}, "sites": [["Ra", "2a", 0, 0, 0], ["Eu", "4h", 0.1743, 0.6743, 0.5], ["Pd", "2d", 0, 0.5, 0], ["O", "2b", 0, 0, 0.5], ["O", "8k", 0.3603, 0.8603, 0.253]], "relaxed_in": "r²SCAN", "starting_structure": "a guess, made by putting other elements into another crystal's structure, with its cell estimated from like compounds, by learned potentials and a fit to DFT's volumes"}, "values": {"band_gap_eV": 2.28, "gap_type": "indirect", "valence_top_at": "Z", "conduction_bottom_at": "R", "least_direct_gap_eV": 2.32, "least_direct_gap_at": "Z", "band_gap_with_spin_orbit_eV": null}, "ground_state": {"method": "r²SCAN", "program": "dft", "energy_above_hull_meV_per_atom": 0, "band_gap_eV": 0.1, "band_gap_with_spin_orbit_eV": 0.1, "magnetic_order": "ferromagnetic", "kind_of_order_is_decided_in_this_method": false}, "notes_on_the_results": {"notes": ["Both edges belong to the majority spin.", "HSE06 with spin–orbit coupling isn't set up here for magnets. The change that the coupling makes in r²SCAN would leave a gap of 2.28 eV, but what it does to this partly filled shell there needn't hold in HSE06.", "The remaining notes are on the crystal's structure and ground state.", "Its Eu has a moment of about 6 μB, which marks it as trivalent, or nearly so. The real trivalent ion has no moment in its ground state, since its orbital moment, which is left out here, cancels its spin. r²SCAN also puts its one empty majority-spin 4f level at or just above the Fermi level, which closes any real gap or makes it far too narrow.", "The magnetic order is undecided, since the states that were compared may fill their orbitals differently.", "A distortion to a lower symmetry shifts atoms by up to 0.08 Å, which is averaged out in the structure that is given."]}, "run_times": {"this_property": ["HSE06 single point with band energies (18 atoms, 3×3×3 k-mesh, bands at 12 k-points, spin-polarised): 3.5 min on 32 vCPUs (Intel Xeon)."]}}